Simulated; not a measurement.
{"formula": "MoNi3", "space_group": "Pmmn", "property": "thermal expansion", "method": {"name": "the quasi-harmonic approximation to first order (Grüneisen's relation), by finite displacements in r²SCAN", "program": "The DFT code for the forces and stresses, with our own scripts for the phonons and their sums", "known_error": "In our test of r²SCAN on 24 metals, mostly elements, the mean coefficient near 300 K was typically 10% from the measured one, and nine in ten were within 27%, while along an axis r²SCAN and PBEsol differed by up to 7 × 10⁻⁶/K in seven metals, and by 17 in a layered one."}, "notes": ["The phonons are frozen waves at 4 special wavevectors, in supercells of up to 16 atoms, with the crystal pulled and pushed by up to 0.8%.", "The modes and the stiffness are kept as at 0 K, so above 300 K a real crystal's coefficient usually rises further than these do.", "The full quasi-harmonic approximation, which lets the crystal soften as it swells and here, as a simplification, takes each frequency as a straight line in the strain, is no surer than the first order.", "In our test, a finer set of wavevectors typically moved the Grüneisen parameter of a group of modes by under 0.1, but by up to 0.4, and its mean frequency by up to 6%.", "The listed modes are at the volume of 0 K, and their Grüneisen parameters are for pressure from all sides. A single mode's is less sure than a group's, above all at a low frequency.", "In a metal the axes are much less sure than their mean.", "Left out are defects, melting and other changes of phase, and any anharmonicity beyond the modes' shift with strain.", "In our test the first-order coefficient in plain r²SCAN was 15% too low for Ti, and 11% for Cu.", "A mean coefficient is over the directions, and at one temperature unless a range is named. The bulk moduli are Reuss's bound. Those at 0 and 300 K are the static lattice's at those temperatures' volumes, so they have only the softening that comes from swelling. The modes are grouped by frequency, and their Grüneisen parameters are weighted by heat capacity. Those, the thermal pressures and any compliances are at the volume of 0 K with zero-point motion, and the mean coefficient is the thermal pressure over three times the modulus there.", "Wavevectors q are in the reciprocal axes of the conventional cell."], "caution": "The crystal's structure or ground state is in some doubt; see the notes after the results.", "values": {"mean_linear_expansion_at_300_K_1e-6_per_K": 8.8, "expansion_by_axis_at_300_K_1e-6_per_K": {"a": 8.2, "b": 11.3, "c": 6.7}, "thermal_pressure_by_axis_at_300_K_MPa_per_K": {"a": 6.3, "b": 7.2, "c": 6.2}, "compliances_at_0_K_per_TPa": {"S11": 2.82, "S22": 3.13, "S33": 3.24, "S12": -0.65, "S13": -0.77, "S23": -1.17}, "mean_linear_expansion_by_temperature_1e-6_per_K": {"100 K": 4.8, "200 K": 7.9, "300 K": 8.8, "400 K": 9.1, "500 K": 9.3, "700 K": 9.5, "1000 K": 9.7, "1300 K": 9.8}, "mean_linear_expansion_from_300_to_1000_K_1e-6_per_K": 9.4, "fully_quasi_harmonic_expansion_at_300_K_1e-6_per_K": 9.2, "electrons_part_of_expansion_1e-6_per_K": 0.1, "mean_gruneisen_parameter_at_300_K": 1.95, "mean_frequency_by_third_of_the_modes_cm-1": {"lowest": 153, "middle": 197, "highest": 260}, "gruneisen_parameter_by_third_of_the_modes": {"lowest": 1.7, "middle": 1.9, "highest": 2.2}, "part_of_mean_expansion_by_third_of_the_modes_1e-6_per_K": {"lowest": 2.6, "middle": 2.9, "highest": 3.1}, "thermal_pressure_at_300_K_MPa_per_K": 6.6, "zero_point_swelling_percent_of_volume": 0.42, "volume_at_300_K_Å3_per_atom": 11.65, "density_at_300_K_g_per_cm3": 9.7, "static_bulk_modulus_GPa": 254, "bulk_modulus_at_0_K_GPa": 249, "bulk_modulus_at_300_K_GPa": 244, "heat_capacity_at_constant_pressure_at_300_K_J_per_K_mol_atoms": 23.9, "specific_heat_at_300_K_J_per_g_K": 0.351, "electrons_part_of_heat_capacity_J_per_K_mol_atoms": 0.5, "calculated_wavevectors": [{"at": "q = (1/2, 0, 0)", "percent_of_zone": 25.0, "modes_as_cm-1_and_gruneisen_parameter": [[98, 1.6], [98, 1.6], [107, 1.5], [107, 1.5], [167, 1.9], [167, 1.9], [174, 1.89], [174, 1.89], [181, 1.5], [181, 1.5], [182, 1.9], [182, 1.9], [213, 2.1], [213, 2.1], [215, 2.26], [215, 2.26], [232, 1.98], [232, 1.98], [267, 2.19], [267, 2.19], [268, 2.45], [268, 2.45], [279, 2.38], [279, 2.38]]}, {"at": "q = (1/2, 1/2, 0)", "percent_of_zone": 25.0, "modes_as_cm-1_and_gruneisen_parameter": [[140, 1.5], [140, 1.5], [156, 1.7], [156, 1.7], [161, 1.8], [161, 1.8], [166, 2.0], [166, 2.0], [177, 1.5], [177, 1.5], [183, 2.0], [183, 2.0], [228, 2.13], [228, 2.13], [229, 2.19], [229, 2.19], [235, 2.23], [235, 2.23], [246, 2.07], [246, 2.07], [267, 2.37], [267, 2.37], [267, 2.19], [267, 2.19]]}, {"at": "q = (1/2, 0, 1/2)", "percent_of_zone": 25.0, "modes_as_cm-1_and_gruneisen_parameter": [[138, 1.6], [138, 1.6], [149, 1.7], [149, 1.7], [158, 1.8], [158, 1.8], [176, 1.85], [176, 1.85], [183, 2.2], [183, 2.2], [187, 1.81], [187, 1.81], [189, 1.72], [189, 1.72], [195, 2.01], [195, 2.01], [241, 2.28], [241, 2.28], [253, 2.18], [253, 2.18], [279, 2.25], [279, 2.25], [281, 2.45], [281, 2.45]]}, {"at": "q = (1/2, 1/2, 1/2)", "percent_of_zone": 25.0, "modes_as_cm-1_and_gruneisen_parameter": [[160, 1.6], [160, 1.6], [165, 1.8], [165, 1.8], [166, 1.7], [166, 1.7], [167, 1.9], [167, 1.9], [192, 1.94], [192, 1.94], [193, 2.01], [193, 2.01], [197, 1.81], [197, 1.81], [201, 2.01], [201, 2.01], [245, 2.36], [245, 2.36], [254, 2.3], [254, 2.3], [256, 2.32], [256, 2.32], [286, 1.99], [286, 1.99]]}]}, "measured": ["Measured: volume 11.90 Å³/atom (diffraction)."], "structure": {"origin_choice": 2, "cell": {"a": 4.198, "b": 4.972, "c": 4.422}, "sites": [["Mo", "2a", 0.25, 0.25, 0.1543], ["Ni", "2b", 0.25, 0.75, 0.1666], ["Ni", "4e", 0.25, -0.0014, 0.6596]], "relaxed_in": "r²SCAN", "starting_structure": "a measured one from the Crystallography Open Database"}, "ground_state": {"method": "r²SCAN", "program": "dft", "energy_above_hull_meV_per_atom": 0, "magnetic_order": "none"}, "notes_on_the_results": {"notes": ["The wavevectors were chosen by the learned potentials PET-OMAD and PET-MAD, which give 8.5 and 8.1 × 10⁻⁶/K for the mean coefficient at 300 K, on structures that the potentials relaxed and DFT didn't. To judge by them, this set may miss the mean coefficient by 0.1 × 10⁻⁶/K, and an axis by 0.6.", "No mode at these wavevectors has a negative Grüneisen parameter.", "In DFT the crystal has no imaginary mode at the wavevectors that were calculated for these numbers, near the volume that zero-point motion gives it. The electrons are smeared by 0.25 eV, which can hide an instability that comes from states near the Fermi level. The crystal is stable throughout the zone in the learned potentials PET-OMAD, PET-MAD and PET-OMat, on structures that the potentials relaxed and DFT didn't.", "A separate calculation of its harmonic spectrum, by frozen waves, found no imaginary mode at its own wavevectors.", "The remaining notes are on the crystal's structure and ground state.", "Learned potentials relaxed some other structures of this formula and put them higher, and DFT didn't calculate them, so one may still be lower."]}, "run_times": {"this_property": ["The learned potential PET-OMAD, relaxation, and quasi-harmonic phonons in supercells (8-atom unit cell): 80 s on 4 vCPUs (AMD EPYC).", "The learned potential PET-MAD, relaxation, and quasi-harmonic phonons in supercells (8-atom unit cell): 2.9 min on 4 vCPUs (AMD EPYC).", "The learned potential PET-OMat, relaxation, and quasi-harmonic phonons in supercells (8-atom unit cell): 98 s on 4 vCPUs (AMD EPYC).", "r²SCAN single point, 24 runs (8 atoms, 896 k-points): 24 to 30 s each on 4 vCPUs (Intel Xeon), summing to 11 min.", "r²SCAN single point, 84 runs (16 atoms): from 11 s to 66 s (both of those: 144 k-points) on 16 vCPUs, summing to 29 min.", "Together these used 8.8 vCPU-hours."]}}